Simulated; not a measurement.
{"formula": "EuAuIn4", "space_group": "Cmcm", "property": "surface energy and work function", "of": {"face": "(0 1 0)", "terminations": ["2 In, with In at 1.08 Å beneath it as cut", "In, with Eu at 1.04 Å beneath it as cut"]}, "method": {"name": "r²SCAN on a slab", "program": "dft", "known_error": "In our r²SCAN tests on four faces of Fe and Ni, work functions were 0.25 to 1.0 eV too low, and Fe's mean surface energy matched measurement; other magnets' are untested."}, "notes": ["The slab was started in the crystal's magnetic order, and no other was tried at the face.", "The surface stress is rough: in our test on one face of a metal, it went from 0.8 to 1.9 N/m with the mesh and the thickness.", "The moments are sizes, for each element's outermost atoms, however deep those lie. Each is within a sphere whose radius is about 0.4 of its atom's shortest bond, so a change in that bond at the face changes the value by that alone.", "The cut breaks 17.2 Eu–In (3.21 to 3.66 Å) and 17.2 In–In (3.09 to 3.17 Å) bonds per nm², for the two new faces together.", "The slab's two sides differ, so its energy and stress are their means, and any pair of numbers is in the order of the terminations.", "The slab is bare and stoichiometric. A learned potential (PET-OMat) chose its cut and starting positions, from which r²SCAN relaxed it, with its middle held. A reconstruction may have been missed, and no other thickness was tried.", "The values leave out spin–orbit coupling.", "The remaining notes are on the crystal's structure and ground state.", "r²SCAN puts Eu's filled 4f levels too high, which narrows the gap of a compound of divalent Eu or closes it, and its volume can be 5% too small.", "r²SCAN can choose the wrong magnetic order in a metal."], "structure": {"cell": {"a": 4.609, "b": 17.122, "c": 7.577}, "sites": [["Eu", "4c", 0, 0.3758, 0.25], ["Au", "4c", 0, 0.7252, 0.25], ["In", "4a", 0, 0, 0], ["In", "4c", 0, 0.5632, 0.25], ["In", "8f", 0, 0.1792, 0.0485]], "relaxed_in": "r²SCAN", "starting_structure": "a measured one from the Crystallography Open Database", "slab": {"atoms": 48, "thickness_A": 17.1, "surface_cell": {"a": 8.87, "b": 8.87, "gamma": 117.4}}}, "values": {"mean_surface_energy_J_per_m2": 0.72, "work_function_eV": [4.13, 3.82], "mean_tensile_surface_stress_averaged_over_directions_N_per_m": 0.9, "outer_atoms_move_out_from_slab_middle_A": [{"In": -0.13}, {"In": 0.06}], "moment_within_spheres_of_topmost_atoms_μB": [{"Eu": 6.93}, {"Eu": 6.95}], "their_moment_within_spheres_in_the_crystal_μB": [{"Eu": 6.87}, {"Eu": 6.87}]}, "ground_state": {"method": "r²SCAN", "program": "dft", "energy_above_hull_meV_per_atom": 0, "magnetic_order": "antiferromagnetic"}, "notes_on_the_results": {"notes": ["Another cut of this face gives 0.71 J/m², as the mean of its two sides.", "Another cut of this face gives 0.8 J/m²."]}, "run_times": {"this_property": ["The learned potential PET-OMat, first guess at the structure, which DFT may not use (24 atoms): 9 s on 4 vCPUs (AMD EPYC).", "The learned potential PET-OMat, screening and relaxations of candidate slabs, 3 runs (at most 96 atoms): from 78 s (1 face) to 4.7 min (12 faces) on 16 vCPUs, summing to 7.7 min.", "r²SCAN relaxation in a fixed cell, 7 runs (spin-polarised, cell with vacuum): from 7.2 min (48 atoms, 20 k-points, 7 steps) to 15 min (48 atoms, 20 k-points, 6 steps) on 16 vCPUs (Intel Xeon), summing to 75 min.", "r²SCAN single point, 10 runs (spin-polarised): from 2.9 min (48 atoms, 42 k-points, cell with vacuum) to 27 min (24 atoms, 460 k-points) on 16 vCPUs, summing to 98 min.", "Together these used 48 vCPU-hours.", "These runs were for 7 cuts of its faces together."]}}